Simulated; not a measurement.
{"formula": "Ga2AsP", "space_group": "R3m", "property": "electronic permittivity and Born charges", "method": {"name": "HSE06 perturbation theory, with the ions held, on the structure from r²SCAN", "program": "dft", "known_error": "In our tests of HSE06 on 19 crystals without moments, the electronic permittivity was typically 2% from the measured one, and at worst 35% too low."}, "notes": ["The indices and the reflectance, at normal incidence, hold well below the gap and above the vibrations, and the polarisability is by Clausius and Mossotti's relation.", "Tensors have x along a and y in the plane of a and b, and a Born tensor is that of the atom at its site's listed position, with a row for each direction of the field. An element's sites are numbered in the structure's order.", "The structure's stability wasn't tested in HSE06.", "The remaining notes are on the crystal's structure and ground state.", "The gap in r²SCAN is typically 20 to 30% too narrow, by our tests."], "caution": "Some of these results are doubtful; see the notes after them.", "structure": {"cell": {"a": 3.93, "c": 19.261}, "sites": [["Ga", "3a", 0, 0, 0], ["Ga", "3a", 0, 0, 0.4952], ["As", "3a", 0, 0, 0.6224], ["P", "3a", 0, 0, 0.1226]], "relaxed_in": "r²SCAN", "starting_structure": "a calculated one from the Materials Project"}, "values": {"electronic_permittivity": 9.75, "refractive_index": 3.12, "principal_refractive_indices": [3.122, 3.122, 3.122], "birefringence": 0.0, "reflectance_below_the_gap": 0.265, "electronic_polarisability_Å3_per_formula_unit": 15.3, "electronic_permittivity_tensor": [[9.75, 0, 0], [0, 9.75, 0], [0, 0, 9.75]], "born_charges_e": [{"site": "Ga1", "mean": 2.09, "tensor": [[2.12, 0, 0], [0, 2.12, 0], [0, 0, 2.05]]}, {"site": "Ga2", "mean": 2.26, "tensor": [[2.24, 0, 0], [0, 2.24, 0], [0, 0, 2.32]]}, {"site": "As", "mean": -2.03, "tensor": [[-2.03, 0, 0], [0, -2.03, 0], [0, 0, -2.04]]}, {"site": "P", "mean": -2.32, "tensor": [[-2.32, 0, 0], [0, -2.32, 0], [0, 0, -2.33]]}]}, "ground_state": {"method": "r²SCAN", "program": "dft", "energy_above_hull_meV_per_atom": 10, "magnetic_order": "none"}, "notes_on_the_results": {"notes": ["Where the gap without exact exchange is narrow or closed, as it is here, HSE06's electronic permittivity can be far off.", "The remaining notes are on the crystal's structure and ground state.", "Another structure of this formula, one from Alexandria in space group I-42d, lies 6 meV per atom below the crystal."]}, "run_times": {"this_property": ["HSE06 single point (4 atoms, 108 k-points): 10 s on 16 vCPUs (AMD EPYC).", "HSE06 DFPT permittivity and Born charges with their ground state (4 atoms, 108 k-points, 2,048-point k-mesh for the field's response in a reduced basis, 3×3×3 k-mesh for the exact exchange in that response): 3.6 min on 32 vCPUs (AMD EPYC).", "Together these used 2.0 vCPU-hours."]}}